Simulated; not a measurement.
{"formula": "Mg2Mo3O8", "space_group": "P6_3mc", "property": "point defect", "of": {"defect": "Mg on Mo's site"}, "method": {"name": "r²SCAN supercell at one k-point, searched from several starting structures in PBEsol, corrected for its size, and set against HSE06's band edges", "program": "VASP 6.6.1, with our DFT code for the band edges and the permittivity, and pydefect 0.10.1 for the correction"}, "notes": ["Charges from +2 to −2 were calculated, in a supercell of 78 atoms whose images lie 10.0 Å apart. There, at one mean-value k-point, away from Γ, VASP relaxed 13 defect structures with PBEsol, and then, with r²SCAN, the best at each charge that the defect held. A relaxation stops, often at its first step in the second functional, once it is predicted to gain under 4 meV more in the first or 8 meV in the second, and that gain is counted. One that runs out of steps may have up to 50 meV left. The size correction (after Kumagai and Oba) uses a static permittivity of 7 to 21 by axis.", "O₂ is taken as no richer than at 1000 K and 1 bar, and all else is at 0 K.", "This Mg has no valence electron left to give once the defect's charge is −2, so at 0 the further holes are on the host's atoms. Only the nearest neighbours are listed, so longer bonds may be left out.", "The remaining notes are on the crystal's structure and ground state.", "A real form can lie above another if it is made at high pressure or temperature. DFT can also misrank two forms, as r²SCAN puts rutile above anatase, and hcp Co above bcc."], "caution": "Some of these results are doubtful; see the notes after them.", "values": {"host_band_gap_eV": 1.9, "stable_charges": [0], "further_charges_may_be_stable": true, "transition_levels": [], "formation_energy_with_fermi_level_at_valence_band_top_eV": {"0": 1.39}, "formation_energy_with_fermi_level_in_mid_gap_eV": 1.39, "growth_for_these_energies": {"favours_the_defect": "most", "chemical_potentials_from_elements_at_0_K_eV": {"Mg": -3.27, "Mo": -0.98}, "in_equilibrium_with": ["solid MoO₂ from the Materials Project", "solid MgMoO₄ from the Materials Project"]}, "opposite_growth": {"chemical_potentials_from_elements_at_0_K_eV": {"Mg": -3.03, "Mo": -0.49}, "in_equilibrium_with": ["solid MgO from the Materials Project", "solid MoO₂ from the Materials Project", "solid Mg₃Mo₃O₈ from our own calculations"], "adds_to_formation_energy_eV": 0.24}}, "structure": {"cell": {"a": 5.752, "c": 10.338}, "sites": [["Mg", "2b", "1/3", "2/3", 0], ["Mg", "2b", "1/3", "2/3", 0.3947], ["Mo", "6c", 0.1826, 0.8174, 0.6799], ["O", "2a", 0, 0, 0.0836], ["O", "2b", "1/3", "2/3", 0.8172], ["O", "6c", 0.1688, 0.8312, 0.2729], ["O", "6c", 0.4836, 0.5164, 0.5492]], "relaxed_in": "r²SCAN", "starting_structure": "a calculated one from the Materials Project"}, "ground_state": {"method": "r²SCAN", "program": "our DFT code", "energy_above_hull_meV_per_atom": 59, "magnetic_order": "none"}, "notes_on_the_results": {"notes": ["Aligned by the mean electrostatic potential, HSE06's valence-band top lies 0.53 eV below r²SCAN's, and its conduction-band bottom 0.33 eV above r²SCAN's, whose gap is 1.05 eV with the supercell's settings. Unless it is said below, a deep level stays put while those edges move, so its depth changes by that edge's shift.", "At a charge of −1, with one unpaired electron and 79% of the atoms' spin on two Mo, it has 6 O at 1.97 to 2.13 Å, where Mo had 6 O at 2.00 to 2.07 Å, and lies 0.3 Å off the site. At a charge of 0, it has 6 O at 1.97 to 2.15 Å, where Mo had 6 O at 2.00 to 2.07 Å, and lies 0.3 Å off the site.", "These energies put the crystal 2 meV per atom above its competing phases of other formulas, which is within the functional's error, so it is taken as level with them, which narrows the chemical potentials' range or fixes them.", "The following capture's numbers are only for information, and aren't settled, since the energy of one of its two charges isn't. At a charge of −1 the defect can capture a hole from the valence-band top, which frees 1.37 eV. The atoms then move, by 1.4 amu^½ Å in mass-weighted distance, and give 0.57 eV to phonons, so the emission peaks at 0.81 eV. Of that relaxation, 0.18 eV is the correction for the cell's size, mostly for the ions' polarisation beyond it. The motion and its forces are only those within the cell. By the forces that set off that motion, the phonons' mean energy is 63 meV, and so the Huang–Rhys factor is 9.0. That makes the band 0.44 eV wide at half its height in the cold, and 0.48 eV at 300 K. The two states' parabolas cross 0.29 eV up, which is the classical barrier to capture without light. Any error in HSE06's gap passes into these energies.", "At a charge of −1, but for the move of the conduction-band bottom to HSE06's, electrons are bound hardly more deeply than in the perfect crystal, if at all, and may lie on the host. So that charge isn't counted. Whether a charge more negative than 0 is stable isn't known, since that turns on an energy that this method can't give.", "These numbers aren't settled, and are only for information. With the Fermi level at the valence-band top, the formation energy came out at 2.76 eV at a charge of −1 and 5.21 eV at −2. Counted from the valence-band top, the runs put the level (0/−1) at 1.37 eV.", "The remaining notes are on the crystal's structure and ground state.", "The crystal lies 59 meV per atom above another structure of this formula, one from our own calculations in space group P6_3mc too but with its atoms arranged differently.", "At its size, the gap in r²SCAN is typically 20 to 40% too narrow, by our tests, and can be under half the real one."], "on_the_method": {"known_error": "This sort of defect wasn't checked systematically, but donors' levels deeper than 0.1 eV were 0.4 eV from measured ones on average, and anion vacancies' 0.6 eV; formation energies were 0.5 eV off for Schottky and Frenkel pairs, nearly all in halides, and a like calculation of neutral oxygen vacancies was 0.8 eV off."}}, "run_times": {"this_property": ["Our DFT code, r²SCAN single point (26 atoms, 48 k-points): 7 s on 4 vCPUs (AMD EPYC).", "Our DFT code, HSE06 single point with band energies (26 atoms, 75 k-points, bands at 2 k-points): 2.0 min on 16 vCPUs (AMD EPYC).", "Our DFT code, r²SCAN single point with band energies (26 atoms, 75 k-points, bands at 4 k-points): 11 s on 4 vCPUs (AMD EPYC).", "Our DFT code, r²SCAN DFPT Γ-point phonons, permittivity and Born charges with their ground state (26 atoms, 108 k-points, further k-points of its own for the field's response): 1.9 min on 16 vCPUs (AMD EPYC).", "pydefect, finite-size charge corrections, 13 runs: 2 to 6 s each on 4 vCPUs (AMD EPYC), summing to 35 s.", "Its runs, timed or not, include those on the perfect crystal, and any on an element, but not those behind its hull of competing phases."]}}